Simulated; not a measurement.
{"step": "Al(C2H5)2Cl* → Al(C2H5)2* + Cl*", "face": "D0₂₃-ZrAl₃(110)", "about": "Part of a network of reactions for the thermal atomic layer deposition of ZrAl3 on itself. The slab was cut from the crystal at rev-vdW-DF2's lattice (a = 4.007, c = 17.296 Å), and is 8.6 Å thick, with its lowest 57% of atoms held and Al outermost. In rev-vdW-DF2 it had the lowest surface energy of 26 endings of 5 low-index faces that aren't polar, each in its smallest cell, at chemical potentials midway between those of the film's equilibria with its two neighbouring solids. In rev-vdW-DF2's tests of this slab with Cl, CO and an adatom, a finer k-mesh than the energies' moved an energy of adsorption by up to 0.03 eV (1.9%), a wider cell (where the site was the same) by 0.01 eV (0.7%), and more held layers by 0.05 eV (3.6%), where the percentages are of those energies' mean size. The film is taken to be this form of the crystal, though it may grow in another, or be amorphous.", "method": "Plane-wave PAW DFT in our DFT code. rev-vdW-DF2 made the structures and vibrations, from starts that learned potentials proposed, and r²SCAN+rVV10, optB88-vdW and RPBE are single points on those structures. optB88-vdW is close kin to rev-vdW-DF2, so their agreement shows little, and RPBE has no dispersion, so it binds large fragments too weakly. A star marks what is adsorbed. Each fragment is alone in its cell on a clean face, where a film that grows is crowded and rough. Energies are electronic, with no zero-point energy unless they say so. The slab is Al66Zr18, with its lowest 48 atoms held, in a cell of 1.47 nm² by 27.5 Å, with a dipole correction. Its k-mesh is 2×2 shifted for structures and 3×3 shifted for energies, which are extrapolated from a Gaussian smearing of 0.2 eV. Each energy had a search for lower electronic states. rev-vdW-DF2's also tested for a magnet, and the other methods have spin only where it found one. Wavenumbers are with the slab held still, so by the reduced mass the stretch of a bond to one of its atoms is too low, by up to about half where that atom is much the lighter. Reactants and products are each at their lowest found, and apart, from runs that aren't among those timed here. Free molecules and solids were relaxed in rev-vdW-DF2 too, in cells and meshes of their own, and each method has one cutoff for them and the slab. Atoms count as bonded within 1.22 times the sum of their covalent radii plus 0.1 Å, and hollows of different stacking aren't told apart.", "search": "The learned potential PET-MAD began 18 scans and 40 guesses with the bonds half made, and refined the lowest, which it also tried at 24 other places. Another learned potential climbed from 32 copies of the lowest tops. DFT tried 3 of the lowest paths, and a lower one may exist. Moves between sites and conformers are taken to be faster than the step. One calculator jumped between all these structures, which is the likely cause of any warning on its trajectory's energy.", "known_errors": ["Against 15 barriers of small molecules on Ru, Rh, Ir and NiAl, derived from measurements (three are those of functionals that match molecular beams, one of them RPBE), the mean absolute error was 0.41 eV (46% of the mean size) in rev-vdW-DF2, 0.50 (55%) in r²SCAN+rVV10, 0.35 (39%) in optB88-vdW and 0.16 (18%) in RPBE. On average rev-vdW-DF2 put the 7 from the gas 0.56 eV (77%) too low, the 5 splittings on the surface 0.29 eV (31%) too low and the 3 recombinations 0.28 eV (22%) too high. In rev-vdW-DF2, 29 differences between them of over 0.2 eV (0.87 on average) were 58% off, and 86% had the right sign. So rev-vdW-DF2 missed our pass mark (0.2 eV and 25%, with differences under 50% off and 85% right in sign). RPBE met it. Trends between faces are barely tested. No measured case had a halogen, a precursor or a large ligand, or was on Mo or a silicide.", "In all 26 whole reactions that were checked against tabulated enthalpies (of metal halides, carbonyls and RuO₄), all four methods put the way from the gaseous precursor to the film too far uphill, by a mean 1.6 to 1.9 eV a molecule (47% to 57% of the mean size). Their spread doesn't show this error, and how it's shared among the steps is unknown.", "A random 162 steps were searched again on PET-MAD alone, about three times as hard and from another seed. In rev-vdW-DF2 its top was over 0.1 eV lower (about 14% of a typical barrier) in 24, and that much higher in 11. Only 10 of the lower ones were converged saddles that lead to the products, and those were at most 0.5 eV lower.", "As a test of the program alone, VASP made r²SCAN+rVV10 single points on the same structures for 1099 steps of smaller fragments without spin. Its barriers differed from our DFT code's by a mean 0.004 eV (0.6% of their mean size), and by at most 0.03."], "outcome": "The top is a saddle that was converged on DFT's forces, with a negative curvature along its mode. DFT relaxations from its two sides gave the structures before and after it. Those could stop at 0.05 eV/Å, so either may be a shelf and no true minimum.", "top_above_the_reactants_eV": {"rev-vdW-DF2": 0.13, "r²SCAN+rVV10": 0.15, "optB88-vdW": 0.14, "RPBE": 0.08, "range": "0.07 eV, 56% of their mean size (0.02 eV without RPBE)"}, "top_above_the_free_molecule_eV": {"rev-vdW-DF2": -1.51, "r²SCAN+rVV10": -1.61, "optB88-vdW": -1.48, "RPBE": -0.42, "range": "1.19 eV, 95% of their mean size (0.13 eV without RPBE)", "signs": "agree"}, "rates": {"about": "By transition-state theory, at kT/h over the highest in free energy of the top and the two sides, with no tunnelling, diffusion or count of equivalent paths. Where two fragments meet, a constant is per site, and is to be multiplied by both coverages. The adsorbate's atoms vibrate harmonically on a rigid slab, with imaginary modes and those under 50 cm⁻¹ raised to that, which understates the entropy of what is loosely bound.", "°C": [200, 300, 400], "forward": {"rev-vdW-DF2_zero_point_change_to_the_top_eV": -0.01, "rev-vdW-DF2_prefactor_over_the_top_at_300_°C_per_s": "3.2e+12", "log10_rate_constant_per_s": {"rev-vdW-DF2": [11.1, 11.4, 11.6], "r²SCAN+rVV10": [10.9, 11.2, 11.4], "optB88-vdW": [11.1, 11.3, 11.5], "RPBE": [11.7, 11.9, 12.0], "range": [0.8, 0.7, 0.6], "range_without_RPBE": [0.2, 0.2, 0.2]}}, "from_the_gas": {"about": "Of an ideal gas that is trapped at every collision, and then either leaves or takes this step, on 15 sites a nm².", "collisions_per_site_and_s_at_10_Pa": [7400.0, 6700.0, 6200.0], "log10_chance_per_collision": {"rev-vdW-DF2": [0.0, 0.0, 0.0], "r²SCAN+rVV10": [0.0, 0.0, 0.0], "optB88-vdW": [0.0, 0.0, 0.0], "RPBE": [-1.4, -2.0, -2.4], "range": [1.4, 2.0, 2.4], "range_without_RPBE": [0.0, 0.0, 0.0]}}}, "in_rev-vdW-DF2": {"apart": {"Al(C2H5)2Cl*": "Al to 4 Al and 1 Zr; C to 1 Al; Cl to 1 Al", "Cl*": "Cl to 2 Al"}, "along_the_path": {"before": {"eV_against_the_top_on_the_structures_mesh": -0.1, "parting_Al1–Cl16_Å": 2.45, "bonded": "Al to 4 Al and 1 Zr; C to 1 Al; Cl to 1 Al"}, "top": {"eV_against_the_top_on_the_structures_mesh": 0.0, "parting_Al1–Cl16_Å": 3.13, "bonded": "Al to 3 Al and 1 Zr; C to 1 Al; Cl to 1 Al"}, "after": {"eV_against_the_top_on_the_structures_mesh": -0.13, "parting_Al1–Cl16_Å": 3.83, "bonded": "Al to 3 Al and 1 Zr; C to 1 Al; Cl to 2 Al"}}, "at_the_top": {"bonds_to_the_slab_Å": {"Al1–Al(s)": [2.69, 2.89, 3.01], "Al1–Zr(s)": [2.79], "C9–Al(s)": [2.16], "Cl16–Al(s)": [2.26]}, "own_bonds_Å": {"Al1–C2": 1.99, "C2–C5": 1.54, "Al1–C9": 2.32, "C9–C12": 1.53}, "bader_charge_e": -1.3, "bader_charges_e": {"Al1": 1.06, "C2": -0.66, "C5": 0.04, "C9": -0.81, "C12": 0.02, "Cl16": -0.83}, "work_function_eV": {"clean": 4.21, "with_it": 4.23}, "d_band_centre_of_the_bonded_atoms_when_clean_eV": 1.24, "largest_move_of_a_slab_atom_Å": 0.26, "wavenumbers_cm-1": "59i 36 51 64 77 94 115 127 143 164 193 197 226 249 275 299 372 509 559 612 865 905 936 938 975 978 1163 1170 1185 1213 1362 1365 1379 1389 1433 1436 1441 1450 2840 2888 2917 2919 2920 2944 2970 2975 2982 2996", "structure_Å": "Al1 0.00 0.00 1.26; C2 -0.70 -0.99 2.84; H3 -1.34 -0.32 3.44; H4 -1.38 -1.75 2.41; C5 0.32 -1.68 3.75; H6 0.98 -0.96 4.25; H7 0.98 -2.37 3.20; H8 -0.18 -2.27 4.54; C9 -0.08 2.17 2.08; H10 0.49 1.47 2.73; H11 0.61 3.03 2.08; C12 -1.40 2.54 2.76; H13 -1.27 2.75 3.84; H14 -2.16 1.74 2.67; H15 -1.84 3.44 2.29; Cl16 2.99 0.00 2.18; Zr(s) 0.25 -0.31 -1.50; Al(s) 2.66 -0.80 0.09; Al(s) -2.39 0.22 -0.35; Al(s) -0.29 2.33 -0.06"}}, "notes": ["Al(C2H5)2* has no energy, as it relaxed to Al(C2H5)* + C2H5*.", "No barrier was sought between the gas and its adsorbed state."], "run_times": ["a search for a fragment's poses with the learned potential PET-MAD (100 atoms): 1,193 s on 16 vCPUs (Intel Xeon).", "a search for a step's saddles with the learned potential PET-MAD (100 atoms): 978 s on 16 vCPUs (Intel Xeon).", "rev-vdW-DF2 search for a saddle and its ends in our DFT code, with the learned potential PET-MAD choosing the steps (100 atoms): 1,214 s on 16 vCPUs (Intel Xeon).", "rev-vdW-DF2 relaxation of a slab in our DFT code (84 atoms): 34 s on 16 vCPUs (Intel Xeon).", "rev-vdW-DF2 single point on a slab in our DFT code, with a search for lower electronic states, 3 runs (84 to 100 atoms): 20 to 664 s each on 16 vCPUs (AMD EPYC, Intel Xeon).", "r²SCAN+rVV10 single point on a slab in our DFT code, with a search for lower electronic states, 2 runs (84 to 100 atoms): 112 to 283 s each on 16 vCPUs (AMD EPYC).", "optB88-vdW single point on a slab in our DFT code, with a search for lower electronic states, 2 runs (84 to 100 atoms): 71 to 139 s each on 16 vCPUs (AMD EPYC, Intel Xeon).", "RPBE single point on a slab in our DFT code, with a search for lower electronic states, 2 runs (84 to 100 atoms): 28 to 30 s each on 16 vCPUs (AMD EPYC).", "searches for saddles and their ends with a learned potential, and not DFT (100 atoms): 21 s on one shared H100.", "rev-vdW-DF2 force constants of an adsorbate by finite differences in our DFT code, 3 runs (100 atoms): 546 to 584 s each on 16 vCPUs (AMD EPYC)."]}